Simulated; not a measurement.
{"formula": "Pd2AsSe3", "space_group": "C2/m", "property": "Bader charges", "method": {"name": "r²SCAN, with Bader's analysis of the density", "program": "our DFT code", "known_error": "In our tests on over 100 crystals, our DFT code's and VASP's mean charges of an element differed by 0.01 e in the median, and by about 0.3 e at most, in perchlorates, where our DFT code's match a calculation with all the electrons."}, "notes": ["Sites are numbered by element in the order of the structure's list, and are given only where an element's atoms differ by 0.05 e or more.", "A Bader charge is not an oxidation state: in a salt it's usually smaller, and in an alloy it also counts how the atoms share the space.", "Our own script averages the atoms' charges, and gives any maximum of the density on a bond between two like atoms of a non-metal or metalloid to those atoms.", "Electrons between the atoms, as in an electride, count as an atom's unless the density has a maximum there."], "structure": {"cell": {"a": 13.446, "b": 7.501, "c": 4.729, "beta": 92.72}, "sites": [["Pd", "2a", 0, 0, 0], ["Pd", "2b", 0, 0.5, 0], ["Pd", "4e", 0.25, 0.25, 0], ["As", "4i", 0.148, 0, 0.6869], ["Se", "4i", 0.3404, 0, 0.2431], ["Se", "8j", 0.097, 0.231, 0.2759]], "relaxed_in": "r²SCAN", "starting_structure": "a calculated one from the Alexandria database"}, "values": {"mean_charges_e": {"Pd": 0.17, "As": 0.23, "Se": -0.19}, "charges_of_unlike_sites_e": {"Pd1": 0.14, "Pd2": 0.23, "Pd3": 0.16}, "mean_basin_volumes_Å3": {"Pd": 16.8, "As": 19.9, "Se": 21.9}}, "ground_state": {"method": "r²SCAN", "program": "our DFT code", "energy_above_hull_meV_per_atom": 99, "magnetic_order": "none"}, "run_times": {"this_property": ["Our DFT code, r²SCAN single point with Bader charges (12 atoms, 384 k-points): 50 s on 16 vCPUs (Intel Xeon)."]}}